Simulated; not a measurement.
{"formula": "Rb2Ni2PoO6", "space_group": "C2/m", "property": "refractive index and optical absorption", "method": {"name": "r²SCAN+U by independent particles, moved to HSE06's gap, without excitons, local fields, phonons or spin–orbit coupling", "program": "dft", "known_error": "We have no test on magnets, and in our tests on 54 other crystals with direct gaps over 1.2 eV, it missed the refractive index measured below the gap by 3% on average."}, "notes": ["In a magnet one shift for all transitions is crude, and those within an ion's own shell, which colour many such crystals, are missing. If p, d or f levels of Po form a band edge, spin–orbit coupling mixes them, which can brighten a weak or forbidden transition, though not one that parity forbids, and can shrink the spread between polarisations.", "The onsets share the error of HSE06's gap. In our tests on 44 magnetic insulators of 3d metals, HSE06 missed the measured gap, mostly an edge of absorption, by 0.7 eV on average, and was usually too wide.", "The remaining notes are on the crystal's structure and ground state.", "Nearly all the compounds of Po from which the hull is built are copies of like elements' compounds, so a missing competing phase is likelier than usual.", "In our tests on oxides of divalent Mn or Ni, the gap in r²SCAN with a U was mostly too narrow, by up to 1.8 eV.", "r²SCAN+U can choose the wrong magnetic order, or give one to a crystal that really has none."], "values": {"refractive_index_at_long_wavelengths": 1.96, "electronic_permittivity": 3.84, "refractive_index_at_589_nm": 2.03, "refractive_index_at_589_nm_by_polarisation": {"perpendicular to the ab plane": 1.91, "along a": 2.09, "along b": 2.1}, "birefringence_at_long_wavelengths": 0.159, "birefringence_at_589_nm": 0.188, "abbe_number": null, "onset_of_direct_absorption_at_1_per_μm_eV": 3.13, "onset_above_band_gap_eV": 0.57, "onset_of_direct_absorption_at_10_per_μm_eV": 3.84, "direct_absorption_at_589_nm_per_μm": 0, "efficiency_of_an_ideal_solar_cell_0.5_μm_thick_by_direct_absorption_percent": 3.7}, "structure": {"cell": {"a": 5.43, "b": 9.412, "c": 6.858, "beta": 108.22}, "sites": [["Rb", "4g", 0, 0.1707, 0], ["Ni", "4h", 0, 0.3337, 0.5], ["Po", "2c", 0, 0, 0.5], ["O", "4i", 0.2634, 0, 0.3375], ["O", "8j", 0.2259, 0.1638, 0.6649]], "relaxed_in": "r²SCAN+U (U = 2.4 eV on Ni)", "starting_structure": "a guess, made by putting other elements into another crystal's structure, with its cell estimated from like compounds, by learned potentials and a fit to DFT's volumes"}, "ground_state": {"method": "r²SCAN+U", "program": "dft", "energy_above_hull_meV_per_atom": 5, "magnetic_order": "antiferromagnetic"}, "notes_on_the_results": {"notes": ["Every transition is moved up by 0.96 eV, which makes the least direct gap 2.56 eV, as in HSE06. That is also its band gap.", "The transition across r²SCAN+U's least direct gap is forbidden or nearly so: its Kane energy 2|p|²/m is under 0.01 eV. The first transition at that point whose mean Kane energy is 1 eV or more lies 1.59 eV higher.", "Direct absorption that is under 1 per μm, but can still matter in a thick piece, begins at the least direct gap of 2.56 eV.", "Some polarisation reaches 1 per μm at 3.10 eV, and at 3.23 eV all of them do, a spread of 0.13 eV. The first polarisation lies along b and the last at 34° from a, 90° apart.", "Up to 10 eV, the mean ε₂, smoothed by 0.1 eV, has 5 peaks, of which the lowest in energy and the most prominent are 2.9 at 4.2 eV, 2.8 at 6.0 eV, 3.2 at 7.5 eV and 5.2 at 8.3 eV.", "The mean index rises by 0.0655 from 656 to 486 nm, for an Abbe number of 15.8, which doesn't count, since the crystal absorbs at or near those wavelengths.", "Sunlight (AM1.5G) offers 5.5 mA/cm² above the band gap of 2.56 eV, of which a film 500 nm thick on a mirror, with no reflection at its front, absorbs 1.8. With only the radiative loss of a perfect absorber with that gap, a film's efficiency would be 3.7%."]}, "run_times": {"this_property": ["HSE06 single point with band energies (22 atoms, 36 k-points, bands at 5 k-points, spin-polarised): 2.0 min on 16 vCPUs (Intel Xeon).", "r²SCAN+U single point with independent-particle optics, 2 runs (22 atoms, 147 k-points, spin-polarised): 50 s (1 k-point for the optics, 53 empty bands) and 13 min (90 empty bands, k·p interpolation between the k-points) on 16 vCPUs.", "Together these used 4.2 vCPU-hours."]}}